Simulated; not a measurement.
{"formula": "ZnInAl", "space_group": "P2_1/m", "property": "relaxed structure and formation energy", "method": {"name": "r²SCAN", "program": "dft", "known_error": "On alloys and other crystals with few anions or none in our tests, it missed measured formation enthalpies by 0.05 eV per atom and volumes by 1.5% on average. Its competing phases and elements may have used any of our builds. Put on one zero, their energies agreed within 0.13 meV per atom in nine of ten, but about one magnetic run in fifty ended in another state."}, "notes": ["A learned potential took the relaxation's first steps, and DFT finished it. No distortion of lower symmetry was looked for, except any that an order of spins or orbitals brings, so the crystal may be unstable against one.", "The hull is built from a list of measured and predicted phases of these elements, in the same method. Most of those were relaxed by a learned potential and then loosely by DFT, which in a few left the potential's cell as it was.", "The states at the Fermi level are averaged over about 0.1 eV.", "The formation energy is relative to hcp Zn, tetragonal In and fcc Al.", "Our list of phases has no other structure of this formula, so none was compared."], "values": {"formation_energy_eV_per_atom": 0.068, "energy_above_hull_meV_per_atom": 73, "cohesive_energy_eV_per_atom": 2.42, "band_gap_eV": 0.0, "states_at_fermi_level_per_eV_per_atom": 0.31, "unenhanced_sommerfeld_coefficient_mJ_per_K2_per_mol_of_atoms": 0.73, "density_g_per_cm3": 5.74, "volume_Å3_per_atom": 19.99, "magnetic_order": "none", "dimensions_of_bonding": 3, "is_polar": false, "nearest_neighbours_Å": {"Zn–Al": 2.52, "Zn–In": 2.91}, "neighbours": {"Zn": "4 Al (1 at 2.52, 1 at 2.54 and 2 at 2.70 Å), 2 Zn at 2.72 Å and 3 In (1 at 2.91 and 2 at 3.08 Å)", "In": "3 Zn (1 at 2.91 and 2 at 3.08 Å), 4 Al (1 at 2.95, 2 at 3.07 and 1 at 3.30 Å) and 4 In (2 at 3.26 and 2 at 3.33 Å)", "Al": "4 Zn (1 at 2.52, 1 at 2.54 and 2 at 2.70 Å), 2 Al at 2.73 Å and 4 In (1 at 2.95, 2 at 3.07 and 1 at 3.30 Å)"}, "lowest_mixture_of_other_formulas": [{"formula": "ZnIn2", "space_group": "Fm-3m", "share_of_atoms": 0.5, "formation_energy_eV_per_atom": -0.011, "structure_is_from": "Alexandria"}, {"formula": "Al", "share_of_atoms": 0.333}, {"formula": "Zn", "share_of_atoms": 0.167}], "energy_above_that_mixture_meV_per_atom": 73}, "structure": {"cell": {"a": 5.059, "b": 3.99, "c": 6.091, "beta": 102.71}, "sites": [["Zn", "2e", 0.0968, 0.25, 0.3882], ["In", "2e", 0.7389, 0.25, 0.9425], ["Al", "2e", 0.5985, 0.25, 0.3871]], "relaxed_in": "r²SCAN", "before_relaxation": {"source": "a calculated one from the Alexandria database", "space_group": "P2_1/m", "cell": {"a": 5.166, "b": 4.073, "c": 6.106, "beta": 103.4}, "sites": [["Zn", "2e", 0.0972, 0.25, 0.3957], ["In", "2e", 0.7394, 0.25, 0.9406], ["Al", "2e", 0.5968, 0.25, 0.3875]]}}, "notes_on_the_results": {"notes": ["No lower state came from starting with parallel spins."]}, "run_times": {"relaxation_and_ground_state": ["The learned potential PET-MAD, first guess at the structure, which DFT may not use (6 atoms): 14 s on 4 vCPUs (Intel Xeon).", "r²SCAN single point, 5 runs (6 atoms): from 9 s (80 k-points, spin-polarised) to 21 s (672 k-points) on 4 vCPUs, summing to 68 s.", "r²SCAN relaxation, 2 runs (6 atoms): 10 s (300 k-points, 8 steps) and 17 s (672 k-points, 7 steps) on 16 vCPUs (AMD EPYC).", "r²SCAN single point with band energies (6 atoms, 360 k-points, bands at 504 k-points): 10 s on 16 vCPUs (AMD EPYC).", "Together these used 15 vCPU-minutes."]}}